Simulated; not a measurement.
{"formula": "TaPt", "space_group": "Pmma", "property": "magnetic moments under pressure", "method": {"name": "r²SCAN, from cells of slightly less and more volume with the shape and atoms relaxed, at 0 K", "program": "dft", "known_error": "In our tests of r²SCAN on three strongly magnetic metals, the net moment's fall with pressure was within 12% of the measured one in two of them, but three times too small in YFe₂, and in 29 crystals whose d ln m/d ln V was 1 or more, another meta-GGA found no magnetic order in half, and typically differed by a factor of two in the rest."}, "notes": ["The values leave out spin–orbit coupling."], "caution": "The crystal's structure or ground state is in some doubt; see the notes after the results.", "values": {"log_moment_slope_with_log_volume": 1.38, "hydrostatic_bulk_modulus_GPa": 262}, "structure": {"cell": {"a": 4.659, "b": 2.784, "c": 5.005}, "sites": [["Ta", "2e", 0.25, 0, 0.1815], ["Pt", "2f", 0.25, 0.5, 0.6759]], "relaxed_in": "r²SCAN", "starting_structure": "a calculated one from the Alexandria database"}, "ground_state": {"method": "r²SCAN", "program": "dft", "energy_above_hull_meV_per_atom": 22, "magnetic_order": "antiferromagnetic", "kind_of_order_is_decided_in_this_method": false}, "notes_on_the_results": {"notes": ["With 2% less and more volume (steps of 0.02 in ln V), and the shape and atoms relaxed, in the same magnetic order, the pressure changes by +5.48 and −5.01 GPa, which is a bulk modulus of 262 GPa. Each 1% of volume changes a by 0.34%, b by 0.31% and c by 0.34%.", "The integral of the spin density's size, which is 0.20 μB per atom, changes by −2.88% when squeezed and by +2.64% when stretched, so d ln m/d ln V is 1.38.", "The remaining notes are on the crystal's structure and ground state.", "The crystal lies 22 meV per atom above another structure of this formula, one built by analogy with a form of VPt, in space group P4/mmm.", "The magnetic order is undecided, since the lowest states are too close to rank with confidence. DFT often gives a metal weak moments that the real one lacks, so this one's may not be real."]}, "run_times": {"this_property": ["r²SCAN relaxation in a fixed cell, 8 runs (8 atoms, 704 k-points, spin-polarised): from 7 s (1 step) to 59 s (3 steps) on 16 vCPUs, summing to 4.1 min."]}}